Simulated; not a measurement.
{"material": "amorphous SiO₂/largely crystalline HfO₂ with an oxide layer of 50% Nb and 50% Tm", "family": "dipole layers between amorphous silica and largely crystalline hafnia", "design": {"dopant": "Tm", "codopant": "Nb", "share": 50}, "added_cations_1e14_per_cm2": {"Nb": 3.63, "Tm": 3.63}, "method": "Learned potentials made this structure. NEP89 quenched the two films, and PET-MAD relaxed them, and then, with every mass set to 25 u, melted the middle of the stack at 5000 K, held it at 3200 K for 4.5 ps, cooled it to 1400 K in 9 ps and then to 100 K, and relaxed it. r²SCAN in our DFT code at 500 eV (PAW, Γ point, dipole correction) then relaxed it for up to 12 steps, towards 0.12 eV/Å. Atoms tagged 0 stayed where the potentials put them, and those tagged 2 moved as one body. The undoped stacks' and crystalline oxides' values were calculated beforehand in our DFT code, with the same PAW files. A threshold shift is the vacuum step of a blank, which is the same stack with a layer of HfO₂, less this stack's. The learned potential is poor for open 4f shells, so it melted Lu in place of Tm, and only the DFT relaxation tells the two apart. There Tm is trivalent, with its 4f electrons held in the core, so their levels are left out of the gap.", "check_against_measurements": "This method missed its check: for six elements, differences between mean shifts were 0.32 V off, where 0.25 was allowed and predicting no change gives 0.44. That supports a large change's direction, and not its size. The other quantities are unchecked. No measured shift was compared for Nb. No measured shift was compared for Tm.", "limits": "There is no silicon channel, gate metal or fixed charge, and the layer was put at the interface by hand. The potentials have no explicit long-range electrostatics. PET-MAD's energies favour large dipoles more than r²SCAN's do, so it probably exaggerates differences between layers. The slab's free faces can set its gap. The melt's height is fixed by an assumed volume for each oxide, which the added thickness mostly repeats.", "note": "This is one small glass. Its step scatters from glass to glass by 0.6 to 1.2 V, depending on the layer, so only the mean of many is a prediction. A state's shares are as our DFT code divides it among the atoms, and another division would give other shares.", "caution": "Some of these results are doubtful; see the notes after them.", "zero_of_the_shifts": "The blank only adds HfO₂ to HfO₂, which should shift nothing, yet its vacuum step lies 0.26 ± 0.05 V from that of the stack with no layer, for an unknown cause. So the zero of these shifts is unsure by about that much, and those from the blank were mostly more negative than the measured ones. This layer's mean shift is negative from the blank and positive from the stack with no layer, so the calculation doesn't show which way it moves a threshold.", "threshold_shift_of_all_cells_V": {"mean": -0.153, "standard_error": 0.073, "cells": 128, "mean_from_the_stack_with_no_layer": 0.112}, "r2SCAN": {"vacuum_step_hafnia_less_silica_eV": -1.389, "slab_gap_eV": 3.232, "highest_filled_state_shares": {"O": 0.95, "Si": 0.02, "Hf": 0.0, "Tm": 0.01, "Nb": 0.01}, "lowest_empty_state_shares": {"O": 0.35, "Si": 0.01, "Hf": 0.05, "Tm": 0.01, "Nb": 0.58}, "threshold_shift_V": -0.517, "largest_force_left_eV_per_angstrom": 0.062, "dopants": {"Nb": {"effective_coordination_number": 4.43, "oxygen_bond_angstrom": 1.895, "share_of_its_oxygens_on_Si": 0.35, "share_of_its_oxygens_on_Hf": 0.35}, "Tm": {"effective_coordination_number": 4.86, "oxygen_bond_angstrom": 2.187, "share_of_its_oxygens_on_Si": 0.68, "share_of_its_oxygens_on_Hf": 0.09}}, "Si_O_Si_bridges": 41, "oxygens_on_one_Si": 14, "O_O_bonds": 0}, "structure_from_the_learned_potentials": {"cell_angstrom": [10.5, 10.5, 30.0], "elements": "O O O O O Si O Si O O O O Si O Si O Si O Si O O O O Si O Si Si Si O Si O O O Si O Si Si O Si Si O O Si O O Si O Si O O O O O O O Si Si O O O O Si O O O O O O Si O O Si O Hf O O O O Hf Hf O O Hf O O Hf O O Hf O Hf O O O O O Hf O Hf O O O O O O O Hf O O O Hf Hf Hf O O Hf O Hf Hf O O O Hf Hf Hf O O O O O O Hf Hf Hf O O Hf O O O O O O Hf Tm O O O Nb O O O Nb O O Tm Nb O O O O O O Tm Nb O O Tm", "tags": "000101110101011001100000000101101110000000101101110011000101111110111101122221211211221121212222121122221221211221121212221111222112111211111212111111111111111111111111", "positions_angstrom": [[1.98, 3.914, 8.234], [7.871, 2.614, 8.352], [5.545, 5.747, 6.856], [4.457, 7.528, 10.035], [4.013, 0.08, 6.276], [0.694, 1.439, 12.24], [3.925, 2.169, 10.55], [6.596, 9.826, 12.201], [9.98, 6.447, 5.474], [9.557, 5.158, 13.26], [4.756, 4.007, 8.624], [4.591, 2.51, 13.464], [0.583, 4.335, 8.964], [6.249, 0.96, 12.044], [3.343, 8.026, 11.118], [0.914, 9.46, 9.213], [7.845, 2.907, 6.737], [1.619, 2.18, 20.882], [2.051, 10.49, 9.802], [8.814, 4.104, 6.216], [8.344, 1.584, 5.901], [6.611, 7.559, 8.533], [1.002, 4.284, 5.82], [5.262, 9.753, 6.892], [1.362, 9.98, 6.7], [8.335, 0.04, 6.424], [10.143, 5.045, 6.315], [1.104, 1.318, 15.1], [5.351, 8.254, 6.268], [5.038, 3.796, 14.292], [1.822, 1.284, 13.478], [2.798, 0.661, 8.527], [9.56, 7.199, 15.688], [9.359, 9.658, 13.213], [0.023, 2.887, 12.148], [9.176, 7.733, 6.113], [5.084, 4.227, 7.054], [10.095, 8.07, 7.409], [2.203, 3.553, 6.646], [0.196, 9.522, 7.765], [6.27, 3.27, 6.486], [4.989, 9.603, 8.479], [7.019, 2.346, 11.628], [9.394, 0.018, 7.679], [8.167, 1.732, 10.63], [4.539, 3.608, 10.208], [2.123, 1.965, 6.341], [2.17, 5.53, 11.238], [10.302, 8.339, 13.372], [6.055, 3.446, 10.935], [6.756, 10.362, 6.763], [8.835, 9.25, 5.495], [2.106, 7.086, 10.708], [3.577, 4.775, 10.829], [10.26, 2.956, 9.136], [2.582, 0.539, 6.928], [6.294, 7.138, 6.986], [3.063, 9.659, 10.797], [7.734, 7.048, 6.305], [6.3, 3.33, 15.257], [6.145, 9.231, 10.78], [9.261, 3.919, 12.29], [7.951, 2.977, 12.879], [3.705, 4.136, 15.305], [1.541, 1.118, 10.879], [10.331, 5.324, 7.917], [8.729, 4.188, 10.737], [0.914, 4.906, 10.412], [8.752, 2.897, 9.673], [8.077, 9.256, 12.316], [3.7, 4.014, 6.238], [5.612, 8.47, 9.463], [6.972, 2.475, 18.706], [1.639, 7.232, 22.998], [5.137, 0.548, 24.526], [10.389, 0.862, 22.699], [5.136, 3.356, 24.464], [10.322, 5.025, 18.887], [8.64, 1.981, 22.993], [5.01, 0.742, 18.603], [2.126, 2.019, 16.206], [1.637, 0.549, 24.521], [3.394, 3.455, 20.446], [8.659, 10.014, 20.523], [5.14, 8.609, 24.472], [5.14, 7.233, 23.002], [8.588, 0.872, 16.975], [3.203, 10.193, 18.739], [3.39, 9.897, 24.097], [1.612, 7.442, 20.8], [10.39, 9.899, 24.095], [5.373, 5.33, 17.166], [3.388, 0.863, 22.706], [8.639, 5.796, 24.523], [5.134, 5.795, 24.526], [6.893, 8.641, 22.521], [1.532, 0.867, 19.221], [10.388, 6.115, 22.704], [8.641, 0.991, 18.981], [5.156, 7.508, 20.816], [1.637, 5.795, 24.519], [3.388, 6.116, 22.703], [1.635, 3.356, 24.458], [6.888, 6.116, 22.71], [10.416, 2.204, 18.945], [3.382, 3.385, 22.508], [10.386, 4.645, 24.088], [6.852, 10.395, 18.859], [10.388, 8.636, 22.518], [8.647, 4.782, 20.768], [10.38, 3.605, 20.382], [3.385, 4.646, 24.09], [5.137, 1.981, 22.997], [8.554, 2.259, 20.786], [5.148, 2.299, 20.808], [6.89, 9.899, 24.102], [3.085, 2.254, 18.823], [1.637, 1.98, 22.99], [6.83, 8.983, 20.376], [1.642, 8.607, 24.467], [8.637, 3.357, 24.462], [10.384, 3.387, 22.505], [1.539, 6.195, 19.123], [5.278, 6.355, 18.924], [10.353, 8.87, 20.368], [1.58, 9.974, 20.664], [6.887, 3.39, 22.511], [6.889, 0.866, 22.712], [8.64, 8.608, 24.475], [7.11, 4.999, 18.856], [5.029, 10.01, 20.409], [6.887, 4.646, 24.094], [6.902, 3.582, 20.426], [3.376, 8.8, 20.334], [8.696, 7.494, 20.881], [8.643, 0.55, 24.523], [8.707, 6.222, 19.328], [1.756, 4.728, 20.504], [4.921, 4.759, 20.103], [6.971, 7.533, 18.921], [7.307, 8.695, 16.145], [3.397, 8.639, 22.516], [10.381, 10.165, 18.646], [8.64, 7.235, 23.003], [3.858, 1.088, 12.26], [1.954, 5.565, 12.818], [5.72, 9.636, 13.557], [10.401, 2.334, 14.843], [6.589, 3.834, 17.197], [3.721, 7.949, 12.648], [2.546, 4.775, 17.916], [8.306, 3.791, 16.648], [0.027, 6.643, 14.288], [5.11, 10.471, 16.749], [5.194, 5.2, 13.591], [3.562, 6.443, 14.109], [5.71, 9.168, 15.514], [0.746, 10.365, 15.634], [1.595, 6.565, 15.157], [10.147, 0.255, 12.345], [4.6, 7.76, 15.57], [8.75, 10.383, 14.52], [10.372, 7.496, 18.833], [8.42, 2.096, 15.23], [3.226, 3.37, 16.932], [3.402, 7.253, 18.881], [4.932, 2.598, 17.336], [9.45, 9.458, 16.386]]}, "structure_after_r2SCAN": {"cell_angstrom": [10.5, 10.5, 30.0], "elements": "O O O O O Si O Si O O O O Si O Si O Si O Si O O O O Si O Si Si Si O Si O O O Si O Si Si O Si Si O O Si O O Si O Si O O O O O O O Si Si O O O O Si O O O O O O Si O O Si O Hf O O O O Hf Hf O O Hf O O Hf O O Hf O Hf O O O O O Hf O Hf O O O O O O O Hf O O O Hf Hf Hf O O Hf O Hf Hf O O O Hf Hf Hf O O O O O O Hf Hf Hf O O Hf O O O O O O Hf Tm O O O Nb O O O Nb O O Tm Nb O O O O O O Tm Nb O O Tm", "tags": "000101110101011001100000000101101110000000101101110011000101111110111101122221211211221121212222121122221221211221121212221111222112111211111212111111111111111111111111", "positions_angstrom": [[1.98, 3.914, 8.234], [7.871, 2.614, 8.352], [5.545, 5.747, 6.856], [4.514, 7.479, 10.055], [4.013, 0.08, 6.276], [0.675, 1.349, 12.197], [4.02, 2.034, 10.428], [6.644, 9.736, 12.201], [9.98, 6.447, 5.474], [9.577, 5.074, 13.215], [4.756, 4.007, 8.624], [4.406, 2.466, 13.238], [0.583, 4.335, 8.964], [6.326, 0.889, 12.16], [3.358, 7.963, 11.095], [0.914, 9.46, 9.213], [7.845, 2.907, 6.737], [1.276, 1.952, 20.626], [2.064, 10.46, 9.778], [8.814, 4.104, 6.216], [8.344, 1.584, 5.901], [6.611, 7.559, 8.533], [1.002, 4.284, 5.82], [5.262, 9.753, 6.892], [1.362, 9.98, 6.7], [8.335, 0.04, 6.424], [10.143, 5.045, 6.315], [1.071, 1.224, 15.052], [5.351, 8.254, 6.268], [4.837, 3.711, 14.117], [1.749, 1.124, 13.45], [2.798, 0.661, 8.527], [9.514, 7.155, 15.421], [9.419, 9.504, 13.03], [0.02, 2.804, 12.106], [9.176, 7.733, 6.113], [5.084, 4.227, 7.054], [10.095, 8.07, 7.409], [2.203, 3.553, 6.646], [0.196, 9.522, 7.765], [6.27, 3.27, 6.486], [4.989, 9.603, 8.479], [7.017, 2.276, 11.617], [9.394, 0.018, 7.679], [8.155, 1.682, 10.6], [4.547, 3.525, 10.187], [2.123, 1.965, 6.341], [2.16, 5.474, 11.206], [10.429, 8.239, 13.153], [6.049, 3.383, 10.945], [6.756, 10.362, 6.763], [8.835, 9.25, 5.495], [2.157, 7.007, 10.629], [3.525, 4.631, 10.848], [10.26, 2.956, 9.136], [2.582, 0.539, 6.928], [6.294, 7.138, 6.986], [3.066, 9.577, 10.727], [7.734, 7.048, 6.305], [6.036, 3.136, 15.097], [6.086, 9.29, 10.766], [9.266, 3.841, 12.261], [7.961, 2.908, 12.856], [3.458, 4.069, 15.05], [1.623, 1.086, 10.886], [10.331, 5.324, 7.917], [8.707, 4.144, 10.732], [0.873, 4.883, 10.421], [8.751, 2.868, 9.666], [8.108, 9.1, 12.17], [3.7, 4.014, 6.238], [5.615, 8.468, 9.459], [6.849, 2.339, 18.5], [1.258, 6.978, 22.755], [4.756, 0.295, 24.282], [10.008, 0.609, 22.456], [4.755, 3.102, 24.22], [9.967, 4.783, 18.668], [8.259, 1.728, 22.75], [4.55, 0.467, 18.424], [2.109, 2.019, 16.033], [1.256, 0.296, 24.278], [3.007, 3.257, 20.173], [8.307, 9.752, 20.304], [4.76, 8.356, 24.228], [4.759, 6.979, 22.759], [8.319, 0.659, 16.784], [2.804, 9.872, 18.482], [3.009, 9.644, 23.854], [1.221, 7.203, 20.575], [10.01, 9.646, 23.852], [4.807, 4.825, 17.064], [3.008, 0.61, 22.462], [8.259, 5.543, 24.28], [4.754, 5.542, 24.282], [6.512, 8.387, 22.277], [1.199, 0.636, 18.98], [10.008, 5.862, 22.46], [8.296, 0.75, 18.792], [4.762, 7.246, 20.58], [1.257, 5.542, 24.276], [3.008, 5.862, 22.46], [1.254, 3.103, 24.215], [6.508, 5.863, 22.467], [10.079, 1.961, 18.729], [3.002, 3.132, 22.265], [10.006, 4.392, 23.844], [6.464, 10.273, 18.753], [10.008, 8.383, 22.274], [8.25, 4.554, 20.499], [9.998, 3.357, 20.157], [3.004, 4.392, 23.846], [4.757, 1.728, 22.753], [8.213, 2.015, 20.595], [4.797, 2.065, 20.548], [6.509, 9.645, 23.858], [2.859, 1.924, 18.638], [1.257, 1.727, 22.746], [6.451, 8.767, 20.153], [1.261, 8.354, 24.224], [8.257, 3.104, 24.219], [10.003, 3.133, 22.262], [1.173, 5.924, 18.958], [4.885, 6.113, 18.727], [9.993, 8.628, 20.139], [1.216, 9.747, 20.437], [6.506, 3.136, 22.267], [6.508, 0.613, 22.468], [8.26, 8.355, 24.232], [6.726, 4.843, 18.555], [4.614, 9.741, 20.206], [6.506, 4.393, 23.851], [6.516, 3.379, 20.208], [2.98, 8.537, 20.101], [8.325, 7.246, 20.639], [8.263, 0.296, 24.279], [8.345, 6.007, 19.079], [1.332, 4.511, 20.395], [4.629, 4.539, 19.974], [6.551, 7.323, 18.706], [7.289, 8.566, 16.202], [3.017, 8.386, 22.272], [10.044, 9.918, 18.442], [8.259, 6.982, 22.76], [3.83, 0.929, 12.123], [1.878, 5.584, 12.777], [5.821, 9.438, 13.564], [10.308, 2.169, 14.784], [6.405, 3.562, 17.007], [3.673, 7.923, 12.642], [2.375, 4.407, 18.067], [8.101, 3.609, 16.431], [0.091, 6.554, 14.127], [4.856, 10.177, 16.594], [5.117, 5.124, 13.478], [3.506, 6.362, 14.109], [5.7, 8.927, 15.49], [0.766, 10.31, 15.717], [1.566, 6.482, 15.176], [10.122, 0.165, 12.158], [4.685, 7.443, 15.634], [8.836, 10.189, 14.368], [10.008, 7.265, 18.587], [8.321, 1.872, 15.045], [3.237, 3.339, 16.785], [3.011, 6.99, 18.663], [4.768, 2.275, 17.183], [9.428, 9.281, 16.288]]}, "notes_on_the_results": {"known_limit": "Where our DFT code holds a lanthanide's 4f shell in the core, it uses pslibrary's PAW files with an added f projector. That projector was set by agreement with VASP, so a repeat in VASP isn't wholly independent. "}, "run_times": ["melt and quench of 2 cells with the learned potential PET-MAD, 64 runs (168 atoms): 2,195 to 6,364 s each on 4 vCPUs (AMD EPYC, Intel Xeon).", "r²SCAN relaxation in our DFT code, 128 runs (168 atoms): 156 to 834 s each on 16 vCPUs (AMD EPYC, Intel Xeon).", "HSE06 single point in our DFT code, 4 runs (168 atoms): 662 to 961 s each on 16 vCPUs (AMD EPYC)."]}